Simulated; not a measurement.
{"formula": "Ag2IrF6", "space_group": "C2/m", "property": "band gap and magnetic moments under pressure", "method": {"name": "r²SCAN, from cells of slightly less and more volume with the shape and atoms relaxed, at 0 K", "program": "The DFT code (and the DFT code for the ground state's spin–orbit coupling)", "known_error": "In our tests of r²SCAN on nine mostly stiff crystals without moments, the gap's dE/d ln V was on average 1.0 eV from the measured one and its dE/dP 7 meV per GPa, though a soft crystal's error per GPa can be many times that, and those tests say nothing of a magnet's slopes."}, "notes": ["The slopes leave out spin–orbit coupling, which can change them.", "The remaining notes are on the crystal's structure and ground state.", "The magnetic orders were compared without spin–orbit coupling, which is strong on Ir, and can change which is lowest.", "r²SCAN can choose the wrong magnetic order, or give one to a crystal that really has none."], "caution": "Some of these results are doubtful; see the notes after them.", "values": {"gap_slope_with_pressure_meV_per_GPa": -39.4, "gap_slope_with_log_volume_eV": 2.27, "least_direct_gap_slope_with_log_volume_eV": 1.96, "log_moment_slope_with_log_volume": 0.08, "hydrostatic_bulk_modulus_GPa": 57.7}, "structure": {"cell": {"a": 5.83, "b": 9.37, "c": 4.873, "beta": 94.4}, "sites": [["Ag", "4g", 0, 0.3484, 0], ["Ir", "2c", 0, 0, 0.5], ["F", "4i", 0.2748, 0, 0.3023], ["F", "8j", 0.1413, 0.1484, 0.742]], "relaxed_in": "r²SCAN", "starting_structure": "a calculated one, made by putting other elements into a structure from the Materials Project or the Crystallography Open Database and relaxing it with the learned potential PET-OMat"}, "ground_state": {"method": "r²SCAN", "program": "The DFT code, and the DFT code for spin–orbit coupling, in r²SCAN's locally collinear form", "energy_above_hull_meV_per_atom": 0, "band_gap_eV": 0.17, "band_gap_with_spin_orbit_eV": 0.56, "magnetic_order": "ferromagnetic", "kind_of_order_is_decided_in_this_method": false}, "notes_on_the_results": {"notes": ["With 1% less and more volume (steps of 0.01 in ln V), and the shape and atoms relaxed, in the same magnetic order, the pressure changes by +0.58 and −0.57 GPa, which is a bulk modulus of 57.7 GPa. Each 1% of volume changes a by −0.06%, b by 0.22% and c by 0.82%, and the angles too.", "The r²SCAN gap changes by −23 meV when squeezed and by +23 meV when stretched, so dE/d ln V is 2.27 eV and dE/dP is −39.4 meV per GPa.", "The least direct gap changes by −19 meV when squeezed and by +20 meV when stretched, so its dE/d ln V is 1.96 eV and its dE/dP is −34.0 meV per GPa.", "The integral of the spin density's size, which is 0.12 μB per atom, changes by −0.09% when squeezed and by +0.08% when stretched, so d ln m/d ln V is 0.08. The net moment doesn't change.", "Its elastic constants didn't settle whether the structure is mechanically stable, and these results are for it with its symmetry kept.", "The remaining notes are on the crystal's structure and ground state.", "The crystal's relaxation began in space group P-31m with 9 atoms in the primitive cell, and didn't keep that symmetry.", "The magnetic order is undecided, since the lowest states are too close to rank with confidence.", "The gap depends on the order: in r²SCAN and on the same k-points, another state, with opposed spins and no net moment, has a gap that is 0.10 eV wider.", "Without a U, the gap in r²SCAN of a compound with moments on an open d shell can be several times too narrow.", "Spin–orbit coupling takes the ground state's largest spin moment from 0.50 to 0.08 μB.", "The two runs' gaps are 0.58 eV with the coupling and 0.20 eV without it, and the gap that is given adds that change to the ground state's own. The spins' common axis was held where it started, and another may be lower in energy.", "With spin–orbit coupling, Ir's spin density can point many ways within each atom, and r²SCAN has no unique form for that. The run with it takes the locally collinear form, which follows the spin's direction at each point. The gap and Ir's spin can depend strongly on that choice, and on the code. The projected form, which is the DFT code's default and takes only the spin along one axis, tends to give narrower gaps, and the multicollinear form wider ones. None is known to be the most accurate."]}, "run_times": {"this_property": ["r²SCAN relaxation in a fixed cell, 9 runs (18 atoms, 150 k-points, spin-polarised): from 16 s (1 step) to 61 s (5 steps) on 16 vCPUs (AMD EPYC), summing to 6.0 min.", "r²SCAN single point, 3 runs (9 atoms, spin-polarised): from 11 s to 13 s (both of those: 300 k-points) on 16 vCPUs (AMD EPYC), summing to 35 s.", "r²SCAN single point with band energies, 3 runs (9 atoms, spin-polarised): from 20 s (300 k-points, bands at 274 k-points) to 24 s (300 k-points, bands at 305 k-points) on 16 vCPUs (AMD EPYC), summing to 64 s.", "Together these used 2.0 vCPU-hours."]}}